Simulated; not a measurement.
{"formula": "Ta6NbRu2", "space_group": "C2/m", "property": "Mössbauer parameters", "of": {"nucleus": "99Ru"}, "method": {"name": "r²SCAN", "program": "dft", "known_error": "In our tests its isomer shifts missed 11 measured ones by 0.06 mm/s on average, of a range of 1.9."}, "notes": ["The parameters are for atoms at rest. Velocities are for the γ ray of 89.4 keV. The coupling is eQVzz, for the excited level's tabulated quadrupole moment Q of +231 mb (Stone, IAEA, INDC(NDS)-0833, 2021).", "The isomer shift is against Ru metal, from the density at the nucleus by a straight line that is fitted to the measured shifts of 11 sites. Four of those are complex ions, which we calculated in salts of our own choice. We haven't compared this nucleus's calculated couplings with measured ones.", "Spin–orbit coupling is left out, which can move the gradients at and beside Ta. In our tests it moved some heavy elements' by next to nothing, and Bi's in Bi₂Se₃ by over half."], "structure": {"cell": {"a": 10.268, "b": 3.212, "c": 9.731, "beta": 108.53}, "sites": [["Ta", "4i", 0.004, 0, 0.3312], ["Ta", "4i", 0.3299, 0, 0.1123], ["Ta", "4i", 0.3307, 0, 0.4389], ["Nb", "2a", 0, 0, 0], ["Ru", "4i", 0.3339, 0, 0.7788]], "relaxed_in": "r²SCAN", "starting_structure": "a calculated one from the Alexandria database"}, "values": {"sites": {"Ru": {"isomer_shift_mm_per_s": 0.01, "quadrupole_coupling_mm_per_s": 0.52, "Vzz_1e21_V_per_m2": 6.67, "asymmetry": 0.03, "Vzz_axis": "along b"}}}, "ground_state": {"method": "r²SCAN", "program": "dft", "energy_above_hull_meV_per_atom": 43, "magnetic_order": "none"}, "notes_on_the_results": {"notes": ["By Löwdin's projections, Ru's d orbitals hold 7.27 electrons, and dxy + dx²−y² − (dxz + dyz)/2 − dz² is +0.01, with z along the axis of Vzz. These counts move charge from anions to cations, so they compare only between sites with like neighbours, and to about 0.03 electron. A positive imbalance makes Vzz more positive, but uneven p orbitals, which aren't counted, often outweigh it."]}, "run_times": {"this_property": ["r²SCAN single point with electric field gradients, 2 runs (9 atoms): 20 s (1,458 k-points) and 45 s (2,625 k-points) on 16 vCPUs (AMD EPYC).", "r²SCAN single point (9 atoms, 576 k-points): 16 s on 16 vCPUs (AMD EPYC).", "Together these used 22 vCPU-minutes."]}}